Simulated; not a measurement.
{"formula": "AgS2O6F2", "space_group": "P-1", "property": "electric field gradients and quadrupole couplings", "method": {"name": "r²SCAN+rVV10", "program": "dft", "known_error": "In our tests on 74 crystals, none a known magnet or with a U, 83 quadrupole couplings lay typically 10% from the measured ones, but small ones can be far off, and in four salts with nearly degenerate d orbitals Fe's Mössbauer splittings were mostly 1.6 to 3 times too large."}, "notes": ["The gradients are for atoms at rest. Vzz is the tensor's principal value of largest size. A coupling is the size of eQVzz/h, for the isotope's tabulated quadrupole moment Q (Stone, IAEA, INDC(NDS)-0833, 2021). A site's number counts its element's sites in the structure's order.", "The gradients are those of the magnetic state, whose order, uneven filling of the orbitals or slight distortion can give a site a gradient or an asymmetry that the structure's symmetry forbids. Where it makes a site's atoms differ, the largest is given. An NQR line leaves out the hyperfine field of that order, which would split it.", "The remaining notes are on the crystal's structure and ground state.", "Without a U, the gap in r²SCAN+rVV10 of a compound with moments on an open d shell can be several times too narrow.", "r²SCAN+rVV10 can choose the wrong magnetic order, or give one to a crystal that really has none."], "structure": {"cell": {"a": 4.903, "b": 5.091, "c": 7.015, "alpha": 92.54, "beta": 91.32, "gamma": 118}, "sites": [["Ag", "1a", 0, 0, 0], ["S", "2i", 0.3393, 0.679, 0.7581], ["O", "2i", 0.0537, 0.6808, 0.8115], ["O", "2i", 0.3502, 0.4093, 0.793], ["O", "2i", 0.3842, 0.0429, 0.1823], ["F", "2i", 0.3268, 0.6895, 0.5365]], "relaxed_in": "r²SCAN+rVV10", "starting_structure": "a calculated one from the Alexandria database"}, "values": {"sites": {"Ag": {"Vzz_1e21_V_per_m2": -16.3, "asymmetry": 0.03}, "S": {"Vzz_1e21_V_per_m2": 8.1, "asymmetry": 0.32, "isotope": "33S", "quadrupole_coupling_size_MHz": 13.6, "highest_NQR_line_MHz": 6.91}, "O1": {"Vzz_1e21_V_per_m2": 13.2, "asymmetry": 0.38, "Vzz_axis": "towards a neighbouring S", "isotope": "17O", "quadrupole_coupling_size_MHz": 8.2, "highest_NQR_line_MHz": 2.39}, "O2": {"Vzz_1e21_V_per_m2": 12.3, "asymmetry": 0.07, "Vzz_axis": "towards a neighbouring S", "isotope": "17O", "quadrupole_coupling_size_MHz": 7.6, "highest_NQR_line_MHz": 2.28}, "O3": {"Vzz_1e21_V_per_m2": 13.3, "asymmetry": 0.38, "Vzz_axis": "towards a neighbouring S", "isotope": "17O", "quadrupole_coupling_size_MHz": 8.21, "highest_NQR_line_MHz": 2.4}, "F": {"Vzz_1e21_V_per_m2": 24.5, "asymmetry": 0.01}}}, "ground_state": {"method": "r²SCAN+rVV10", "program": "dft", "energy_above_hull_meV_per_atom": 0, "magnetic_order": "antiferromagnetic"}, "notes_on_the_results": {"notes": ["By Löwdin's projections, O1's p orbital along the axis of Vzz holds 1.45 electrons, and the two across it 1.75 each on average; O2's p orbital along the axis of Vzz holds 1.46 electrons, and the two across it 1.74 each on average; O3's p orbital along the axis of Vzz holds 1.45 electrons, and the two across it 1.76 each on average. These counts move charge from anions to cations, so they compare only between sites with like neighbours, and to about 0.03 electron. In our tests such counts followed large changes of a gradient, but not always those of about 10%.", "The remaining notes are on the crystal's structure and ground state.", "The crystal's relaxation began in space group P-3 with 11 atoms in the primitive cell, and didn't keep that symmetry."]}, "run_times": {"this_property": ["r²SCAN+rVV10 single point with electric field gradients (22 atoms, 144 k-points, spin-polarised): 56 s on 16 vCPUs (AMD EPYC).", "r²SCAN+rVV10 single point (22 atoms, 144 k-points, spin-polarised): 69 s on 16 vCPUs (AMD EPYC).", "Together these used 33 vCPU-minutes."]}}